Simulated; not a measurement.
{"formula": "K4YAc3O8", "space_group": "R-3m", "property": "orbital make-up of the electronic states", "method": {"name": "r²SCAN, with Löwdin's projections of the states", "program": "our DFT code", "known_error": "In our tests on 61 crystals, our DFT code and VASP agreed within 0.05 eV on a centre and 1 point on a share nine times in ten, but another choice of orbitals often changes a share by 10 to 60% of itself, and typically moves a centre by 0.1 eV, or by 0.3 for an early metal's d and 0.7 for a metal's p."}, "notes": ["Our DFT code projects the states on free atoms' orbitals, made orthogonal by Löwdin's method, and our own script averages over energy, so counts and shares are approximate.", "A shell's centre is the mean energy of the middle 80% of its filled states, over all its element's atoms, and its marks are the means around their 10% and 90% points. Its count includes its share of the bonds, so a formally empty shell has one too.", "What a shell has below the lowest energy that is counted, as in the 2s bands of N, O and F, is left out, so its count can be short.", "Energies are from the valence-band top, and states are counted down to −12 eV, or −17 for K 3p. A shell may have gaps between its marks, so its centre is a mean and needn't be a level. Weight in a distant band can pull a mark far out, and the centre too.", "The shares of the highest filled and the lowest empty state are means over any states that are degenerate with them. Those within 0.3 eV can differ, since a flatter band nearby can outweigh that state.", "The d shells of Y and Ac are wide enough to take in part of the neighbours' states, so their weight in the filled states can be too high.", "The f shell of Ac is empty in the free atom, so its count is mixed in from other states, and its weight in the filled states depends much on the projection.", "The values leave out spin–orbit coupling.", "The remaining notes are on the crystal's structure and ground state.", "The gap in r²SCAN is typically 20 to 30% too narrow, by our tests.", "With spin–orbit coupling a gap in r²SCAN is usually too narrow, so it needn't be nearer the real one than the gap without."], "caution": "Some of these results are doubtful; see the notes after them.", "structure": {"cell": {"a": 7.511, "c": 18.76}, "sites": [["K", "3a", 0, 0, 0], ["K", "9e", 0.5, 0, 0], ["Y", "3b", 0, 0, 0.5], ["Ac", "9d", 0.5, 0, 0.5], ["O", "6c", 0, 0, 0.2335], ["O", "18h", 0.1568, 0.8432, 0.5641]], "relaxed_in": "r²SCAN", "starting_structure": "a calculated one from the Alexandria database"}, "values": {"filled_shells": {"K 3p": {"electrons_per_atom": 5.9, "centre_eV": -12.77, "lower_mark_eV": -13.6, "upper_mark_eV": -12.4}, "Y 4d": {"electrons_per_atom": 1.2, "centre_eV": -1.57, "lower_mark_eV": -2.2, "upper_mark_eV": -0.6}, "Ac 6d": {"electrons_per_atom": 1.2, "centre_eV": -1.67, "lower_mark_eV": -2.3, "upper_mark_eV": -0.7}, "Ac 5f": {"electrons_per_atom": 0.5, "centre_eV": -1.12, "lower_mark_eV": -3.8, "upper_mark_eV": -0.4}, "O 2p": {"electrons_per_atom": 4.9, "centre_eV": -1.18, "lower_mark_eV": -2.1, "upper_mark_eV": -0.4}}, "shares_within_0.3_eV_of_the_valence_band_top_percent": {"O 2p": 87, "Ac 5f": 2, "Ac 6d": 1, "Y 4d": 1, "the rest": 9}, "shares_within_0.3_eV_of_the_conduction_band_bottom_percent": {"Ac 6d": 17, "O 2p": 10, "Y 4d": 2, "the rest": 70}, "shares_of_the_highest_filled_state_percent": {"O 2p": 89, "Ac 5f": 1, "the rest": 10}, "shares_of_the_lowest_empty_state_percent": {"Ac 6d": 10, "O 2p": 7, "Y 4d": 1, "the rest": 82}}, "ground_state": {"method": "r²SCAN", "program": "our DFT code", "energy_above_hull_meV_per_atom": 30, "magnetic_order": "none"}, "notes_on_the_results": {"notes": ["The highest energy at which K 3p holds most of the states is −12.37 eV, with no empty range between that and the next filled states.", "The rest of the states lies in shells that aren't named, such as most elements' outer s, or in no orbital, as between the atoms. At the conduction-band bottom it is so large that the named shells are a poor description. Most metals' empty p shells aren't projected on, so their neighbours' counts and shares take in part of that weight."]}, "run_times": {"this_property": ["Our DFT code, r²SCAN single point with density of states (16 atoms, 4×4×4 k-mesh, 9×9×9 k-mesh for the density of states): 37 s on 16 vCPUs (Intel Xeon)."]}}